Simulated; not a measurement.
{"formula": "La2Y3Co2", "space_group": "C2/m", "property": "magnetic ground state among collinear orders", "method": {"name": "r²SCAN", "program": "dft", "known_error": "On metals of V to Ni other than oxides and halides in our tests, it told rightly whether a magnet has a net moment or is an antiferromagnet in 82 of 96, made strong magnets' net moments 14% too large on average, and gave moments to 13 of 22 that have no magnetic order. Its competing phases and elements may have used any of our builds. Put on one zero, their energies agreed within 0.13 meV per atom in nine of ten, but about one magnetic run in fifty ended in another state."}, "notes": ["r²SCAN puts the magnetic metals Cr, Fe and Co too low in energy beside many of their compounds, so one that has been made can seem unstable, most of all where that element is among its competing phases."], "caution": "Some of these results are doubtful; see the notes after them.", "structure": {"cell": {"a": 12.775, "b": 4.001, "c": 9.302, "beta": 121.52}, "sites": [["La", "4i", 0.4074, 0, 0.6058], ["Y", "2a", 0, 0, 0], ["Y", "4i", 0.206, 0, 0.8161], ["Co", "4i", 0.4216, 0, 0.1281]], "relaxed_in": "r²SCAN", "starting_structure": "a calculated one from the Alexandria database"}, "values": {"magnetic_order": "ferromagnetic", "kind_of_order_is_decided_in_this_method": false, "net_moment_μB_per_formula_unit": 0.43, "magnetisation_T": 0.025, "spin_polarisation_at_fermi_level_percent": -9, "list_of_orders": [{"order": "parallel spins", "energy_meV_per_magnetic_atom": 0}, {"order": "no moments", "energy_meV_per_magnetic_atom": 1.7}]}, "ground_state": {"method": "r²SCAN", "program": "dft", "energy_above_hull_meV_per_atom": 75}, "notes_on_the_results": {"notes": ["By their coarse meshes of k-points, the list's energies can be several meV off.", "The polarisation is averaged over about 0.1 eV, and is negative since it favours the minority spin.", "The magnetic order is undecided, since the lowest states are too close to rank with confidence. One of them has no moments, and the values are for another. The moment lies between the atoms. DFT often gives a metal weak moments that the real one lacks, so this one's may not be real.", "This is the lowest state found from nine collinear starts. The list's distances and energies, per magnetic atom, are from rougher runs with fewer k-points, on the structure relaxed from parallel spins. With the two compared states relaxed and with the full k-points, the best other state lies 1.7 meV per magnetic atom higher. Most of the moment lies outside the spheres of the atoms that count as magnetic, so these energies aren't couplings between those atoms' spins. The atoms that count as magnetic here are all of the La, 1/3 of the Y and all of the Co."]}}